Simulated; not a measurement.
{"capacitor": "A film of wurtzite Al₀.₆₇Sc₀.₃₃N (0001), 6 cation planes thick, at the polar bulk's lattice, between Ti-ended TiN(111) electrodes", "model": "It's a periodic stack at 0 K, which starts as one domain with abrupt, coherent interfaces, though the search may move their outermost anions. One slab of the electrode joins the film's top to the next image's bottom, which shorts the capacitor. The cell's area is 27.6 Å², each plane has 3 of the film's cations, and the electrodes are strained onto it. The alloy is one ordered arrangement, with the same composition in every layer, and its rarer cations in zigzag chains of neighbours across the film, so its gap can differ from a random alloy's. Unless a change is named, the film starts stoichiometric, in whole bilayers. Polarisation is counted from the flat, layered form's, so it points to the metal-polar face.", "method": "Plane-wave PAW DFT in VASP 6.6.1 at 520 eV, with 6 irreducible k-points, Gaussian smearing of 0.15 eV and no spin. For each face the learned potential PET-MAD proposed structures, from a basin-hopping search of the registry and the outermost atoms' places, at one orientation of the electrode. Where it found several low ones, they were ranked by three DFT steps each, in a film of 6 cation planes whose middle was held as in the bulk. The whole stack's atoms and its third cell vector were then relaxed in r²SCAN+rVV10, with PET-MAD proposing the steps. Every other method is a single point on that structure. A barrier is the distance from the Fermi level to the film's band edge, extrapolated to its outermost cations along the straight line of the electrostatic potential at its middle's atoms, whose slope is the field. In a polar (001) fluorite that line is fitted with a tail from each face, which falls to 31% a plane, so its field is the one that the middle would have without the faces' distortions. r²SCAN+rVV10's edges are those of a crystal that repeats the film's middle, on a Γ-centred mesh and without spin–orbit coupling. Each other method's edges are those, moved by its difference from r²SCAN+rVV10 in the bulk. r²SCAN+rVV10, PBEsol, LDA and RPBE, whose gaps are too small, are each self-consistent in the whole stack, as is TASK, whose gap is wider. The values with HSE06's edges keep r²SCAN+rVV10's potential and Fermi level in the stack. The polarisation is the Berry phase of the crystal that repeats the middle, and the displacement field adds the electrons' response to the film's field, by PBEsol's optical permittivity. A layer's offset is null where it lacks a fifth or more of the bulk's anions. A contact is a pair within 1.2 times the sum of its covalent radii, and isn't a bond where anions lie between two metals.", "known_errors": "These ideal interfaces miss our marks against measured ones, which are rough, oxidised and full of defects. Our 52 barriers with HSE06's edges are a mean of 0.6 eV (28%) off, counting three that we couldn't calculate as wholly wrong, and their changes between electrodes 0.47 eV (94%), with 71% of signs right. In GaN the Fermi level always came out too near the valence band, by up to 1.2 eV. In our own tests, HSE06 in the whole stack differed from its edges alone by a mean of 0.15 eV, and by up to 0.7 (25%). An electrode twice as thick moved two stacks' barriers by up to 0.07 eV (3%), and Quantum ESPRESSO matched VASP's PBEsol barriers to a mean of 0.01 eV (under 1%). The barriers' changes on switching also miss our mark. Eight are a mean of 0.7 eV (130%) from measured ones, which is worse than guessing no change. SrRuO₃'s screening length on BaTiO₃ is 2.1 and 3.4 times two measured ones. An electrode twice as thick moved two stacks' changes by 0.05 eV (14 and 10%). Faces of nearly the same energy can have very different barriers, and the search can miss a lower one. Between HfO₂, Hf₀.₅Zr₀.₅O₂ and ZrO₂ on one electrode, beyond the usual shift between those films, 30% of the barriers differed by over 0.25 eV (14% of their mean), and the worst by 2.5 eV, which can reverse the change on switching. So such a difference may come from the face that was found, and not from the film or electrode.", "doubts": ["The electrode is strained by up to 5.6%.", "Some of these results are doubtful; see the notes after them."], "the_film's_bulk": {"lattice": "stress-free", "atoms_in_its_cell": 12, "that_cell's_r²SCAN+rVV10_edges_A": [5.636, 5.657, 4.96], "angles_deg": [90.0, 90.0, 119.9], "gaps_eV": {"r²SCAN+rVV10": 3.28, "PBEsol": 2.8, "LDA": 2.75, "RPBE": 2.94, "TASK": 3.93, "HSE06": 4.2}, "the_polar_phase's_r²SCAN+rVV10_polarisation_across_the_film_uC_per_cm2": 106.3, "its_PBEsol_optical_permittivity": 5.7}, "the_electrodes": {"crystal": "rock-salt TiN", "face": "Ti-ended TiN(111)", "r²SCAN+rVV10_bulk_a_b_c_A": [4.222, 4.222, 4.222], "principal_strains_to_fit_the_film_percent": [-5.1, -5.6], "atomic_planes": 7, "atoms_in_its_first_plane": {"Ti": 4}}, "on_switching": {"about": "The downward state is the upward one inverted. Each polarity has its own lowest interfaces, so these include any change in their bonding or registry, which a real electrode may not follow. The effective screening length is ε₀ times the barrier's change over the displacement field's, and is negative where that bonding outweighs the imperfect screening."}, "polarised_upwards": {"outcome": "It stays polar, with 106% of the bulk's polarisation across its middle.", "between_the_outermost_cation_planes_A": 12.49, "barriers_at_the_bottom_and_top_eV": {"HSE06's edges on r²SCAN+rVV10's line-up": {"for_electrons": [0.74, 2.12], "for_holes": [3.42, 2.04]}, "r²SCAN+rVV10": {"for_electrons": [0.4, 1.79], "for_holes": [2.85, 1.47]}, "PBEsol": {"for_electrons": [0.23, 1.5], "for_holes": [2.53, 1.27]}, "LDA": {"for_electrons": [0.21, 1.45], "for_holes": [2.51, 1.27]}, "RPBE": {"for_electrons": [0.31, 1.62], "for_holes": [2.6, 1.29]}, "TASK": {"for_electrons": [0.65, 2.13], "for_holes": [3.25, 1.77]}, "PBEsol_on_a_finer_k-mesh": {"for_electrons": [0.22, 1.51], "for_holes": [2.55, 1.26]}}, "r²SCAN+rVV10_in_the_middle": {"upward_polarisation_of_its_structure_at_no_field_uC_per_cm2": 112.9, "upward_displacement_field_uC_per_cm2": 118.5, "strain_across_the_film_percent": 0.9}, "r²SCAN+rVV10_cation_planes_from_the_bottom": {"height_A": [0.0, 2.48, 4.97, 7.48, 9.98, 12.49], "cations'_offset_above_their_layer's_anions_A": [0.64, 0.54, 0.55, 0.55, 0.54, 0.57], "that_offset_in_the_bulk_A": [0.5, 0.5, 0.5, 0.5, 0.5, 0.5], "states_at_the_Fermi_level_per_eV_and_cation": [0.064, 0.0072, 0.00094, 0.001, 0.0063, 0.019], "cations'_mean_Bader_charge_e": [2.15, 2.23, 2.23, 2.23, 2.22, 1.73]}, "r²SCAN+rVV10_interfaces": {"bottom": {"outermost_cations_to_the_electrode's_first_plane_A": 2.47, "that_plane's_buckling_A": 0.09, "outermost_non-metals'_heights_beyond_those_cations_A": {"N": [0.23, 0.83, 0.86]}, "contacts_from_the_film_to_the_electrode": [{"pair": "N–Ti", "per_nm2": 25.3, "shortest_and_mean_A": [2.19, 2.3]}, {"pair": "Al–Ti", "per_nm2": 14.5, "shortest_and_mean_A": [2.64, 2.87]}, {"pair": "Sc–Ti", "per_nm2": 14.5, "shortest_and_mean_A": [2.7, 3.18]}], "Bader_charge_of_the_electrode's_nearer_half_e_per_nm2": 6.02, "outermost_non-metals'_mean_Bader_charges_e": {"N": -2.18}, "search": "Of 192 structures relaxed on PET-MAD, no other was distinct and low enough to try in DFT."}, "top": {"outermost_cations_to_the_electrode's_first_plane_A": 2.6, "that_plane's_buckling_A": 0.21, "outermost_non-metals'_heights_beyond_those_cations_A": {"N": [-0.6, -0.6, -0.52]}, "contacts_from_the_film_to_the_electrode": [{"pair": "Sc–Ti", "per_nm2": 25.3, "shortest_and_mean_A": [2.77, 3.69]}, {"pair": "Al–Ti", "per_nm2": 21.7, "shortest_and_mean_A": [3.0, 3.02]}], "Bader_charge_of_the_electrode's_nearer_half_e_per_nm2": -0.01, "outermost_non-metals'_mean_Bader_charges_e": {"N": -2.23}, "search": "PET-MAD relaxed 192 structures, and DFT tried 4. In J/m² over the chosen one they had 0.00, 0.58, 0.59, 0.72 in r²SCAN+rVV10, roughly, and 0.00, 0.15, 0.19, 0.21 on PET-MAD."}}, "r²SCAN+rVV10_structure": {"formula": "N30Sc6Al12Ti16", "cell_A": [[5.636, 0.0, 0.0], [-2.818, 4.905, 0.0], [0.188, 0.014, 25.023]], "atoms_x_y_z_A": "Ti 0.34 0.80 -4.90; Ti 1.74 3.25 -4.90; Ti -1.07 3.27 -4.90; Ti 3.15 0.79 -4.90; N 4.55 1.62 -3.69; N 3.15 4.11 -3.68; N 1.76 1.62 -3.65; N 0.32 4.06 -3.65; Ti 1.74 4.90 -2.50; Ti 3.17 2.51 -2.48; Ti 0.33 2.42 -2.48; Ti -1.06 4.89 -2.41; N 1.72 3.11 -0.86; N 4.54 1.78 -0.83; N -0.84 4.90 -0.23; Al 2.79 1.66 -0.01; Al -0.03 3.23 0.00; Sc 2.73 4.90 0.01; N 0.14 3.07 1.84; N 2.95 1.84 1.84; N 2.67 4.90 2.14; Sc -0.84 4.91 2.36; Al -0.93 1.69 2.53; Al 1.89 3.22 2.54; N -1.02 1.79 4.39; N 1.80 3.11 4.39; N -0.76 4.90 4.50; Sc 2.79 4.90 4.90; Al 0.03 3.24 5.01; Al 2.84 1.67 5.01; N 0.10 3.13 6.87; N 2.91 1.77 6.87; N 2.70 4.90 7.05; Sc -0.86 4.90 7.46; Al -0.94 1.68 7.49; Al 1.88 3.22 7.49; N -1.02 1.79 9.36; N 1.80 3.11 9.36; N -0.77 4.90 9.58; Sc 2.76 4.90 9.90; Al 0.03 3.21 10.01; Al 2.85 1.69 10.01; N 0.10 3.10 11.89; N 2.92 1.81 11.89; N 5.44 0.00 11.97; Sc 1.92 0.00 12.46; Al -0.94 1.65 12.51; Al 1.88 3.25 12.51; Ti 1.97 4.90 15.02; Ti 3.33 2.43 15.07; Ti 0.52 2.47 15.07; Ti -0.88 4.90 15.23; N 1.93 3.27 16.28; N 3.37 0.82 16.29; N 0.52 0.83 16.29; N -0.89 3.25 16.30; Ti 0.53 4.09 17.53; Ti -0.88 1.64 17.53; Ti 1.94 1.64 17.54; Ti -2.30 4.09 17.54; N 1.94 0.00 18.82; N 0.53 2.46 18.83; N 4.75 0.00 18.84; N 3.34 2.45 18.84"}}, "notes_on_the_results": {"doubts": ["The film is too thin for its middle to be clear of its faces' distortions. ", "In this stack, in PBEsol and LDA a band edge at a face is within 0.3 eV of the Fermi level or past it, which may pin those methods there."]}, "run_times": ["r²SCAN+rVV10 relaxation of the film's bulk crystal in VASP (12 atoms): 1,844 s on 32 vCPUs (AMD EPYC).", "r²SCAN+rVV10, PBEsol, LDA, RPBE, TASK band edges of the film's bulk crystal in VASP (12 atoms): 82 s on 32 vCPUs (Intel Xeon).", "HSE06 band edges of the film's bulk crystal in VASP (12 atoms): 927 s on 32 vCPUs (AMD EPYC).", "r²SCAN+rVV10 Berry phases and PBEsol optical permittivity of the film's bulk crystal in VASP (12 atoms): 672 s on 32 vCPUs (AMD EPYC).", "r²SCAN+rVV10 relaxation of an electrode's bulk crystal in VASP (8 atoms): 752 s on 16 vCPUs (AMD EPYC).", "search for an interface's structure with the learned potential PET-MAD, 2 runs (52 atoms): 140 to 218 s each on 32 vCPUs (Intel Xeon).", "first relaxation of a capacitor with the learned potential PET-MAD, 4 runs (64 atoms): 14 to 17 s each on 8 vCPUs (AMD EPYC, Intel Xeon).", "r²SCAN+rVV10 relaxation of a capacitor in VASP, with steps from PET-MAD, 5 runs (64 atoms): 976 to 1,923 s each on 32 vCPUs (AMD EPYC, Intel Xeon).", "r²SCAN+rVV10 single point of a capacitor in VASP, with Bader charges by critic2 (64 atoms): 406 s on 32 vCPUs (AMD EPYC).", "PBEsol, LDA, RPBE single points of a capacitor in VASP (64 atoms): 369 s on 32 vCPUs (Intel Xeon).", "PBEsol single point of a capacitor in VASP (64 atoms): 483 s on 32 vCPUs (AMD EPYC).", "r²SCAN+rVV10 single point of a capacitor with spin in VASP (64 atoms): 720 s on 32 vCPUs (Intel Xeon).", "TASK single point of a capacitor in VASP (64 atoms): 449 s on 32 vCPUs (AMD EPYC).", "r²SCAN+rVV10 band edges and Berry phase of a crystal that repeats the film's middle in VASP (12 atoms): 119 s on 32 vCPUs (AMD EPYC)."]}